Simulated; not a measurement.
{"formula": "HgI2", "space_group": "P4_2/nmc", "property": "one free layer's structure and bands, and the energy to peel it off the crystal", "method": {"name": "r²SCAN+rVV10, with HSE06 for the gap that is marked so", "program": "dft", "known_error": "In our tests its exfoliation energies lay within the wide scatter of measurements for three crystals and 35% under the one measurement for a fourth, the gaps of 11 monolayers were on average a fifth narrower than tunnelling spectra give on a substrate (which itself narrows them), and the ionisation energies of three dichalcogenides were within 0.15 eV of the usual values on a substrate, so that with the narrow gaps their affinities came out 0.4 to 0.6 eV too large, while wide-gap BN's ionisation energy was 1.5 eV too small. Those tests were all without HSE06."}, "notes": ["The layer's other figures leave out spin–orbit coupling.", "The shortest contact between the crystal's layers is I–I.", "The layer was relaxed with about 14 Å of vacuum between its images, keeping its symmetry, and wasn't tested for distortions or unstable vibrations. Its cell is converged to about 0.3% by its stress, with any steps made between relaxations in fixed cells.", "The space group and the ground state are the bulk crystal's, as are the sizes of the errors in the later notes, though their warnings about the method hold for the layer too.", "The remaining notes are on the crystal's structure and ground state.", "The gap of a halide in r²SCAN+rVV10 is typically 25 to 35% too narrow, by our tests.", "With spin–orbit coupling a gap in r²SCAN+rVV10 is usually too narrow, so it needn't be nearer the real one than the gap without."], "caution": "Some of these results are doubtful; see the notes after them.", "structure": {"free_layer": {"layer_group_in_its_standard_setting": "p-4m2", "cell": {"a": 4.347, "b": 4.347, "gamma": 90.0}, "columns": ["element", "x", "y", "height_Å"], "atoms": [["Hg", 0.0, 0.0, 0.0], ["I", 0.5, 0.0, -1.796], ["I", 0.0, 0.5, 1.796]], "relaxed_in": "r²SCAN+rVV10"}, "bulk_crystal": {"origin_choice": 2, "cell": {"a": 4.4, "c": 12.468}, "sites": [["Hg", "2a", 0.75, 0.25, 0.75], ["I", "4d", 0.25, 0.25, 0.1085]], "relaxed_in": "r²SCAN+rVV10", "starting_structure": "a measured one from the Crystallography Open Database"}}, "values": {"exfoliation_energy_meV_per_Å2": 13.5, "exfoliation_energy_meV_per_atom": 87, "layer_band_gap_eV": 2.26, "layer_gap_is_direct": true, "layer_valence_top_at": "Γ", "layer_conduction_bottom_at": "Γ", "layer_band_gap_hse06_eV": 2.87, "layer_band_gap_with_spin_orbit_eV": 1.98, "layer_ionisation_energy_eV": 6.4, "layer_electron_affinity_eV": 4.14, "layer_magnetic_order": "none", "layer_thickness_between_outermost_nuclei_Å": 3.59, "layer_strain_when_freed_percent": -1.2, "layer_spacing_in_the_crystal_Å": 6.23, "shortest_contact_between_layers_Å": 4.12}, "ground_state": {"method": "r²SCAN+rVV10", "program": "dft", "energy_above_hull_meV_per_atom": 0, "magnetic_order": "none"}, "notes_on_the_results": {"notes": ["Where the edges lie is less sure than the gap, since other valleys may come close.", "In HSE06, by the DFT code, at the same positions and without spin–orbit coupling, the layer's gap is 2.87 eV, direct or nearly so. The crystal's gap in HSE06 is 2.05 eV.", "In the DFT code's r²SCAN+rVV10, the layer's gap is 1.98 eV with spin–orbit coupling and 2.26 eV without."]}, "run_times": {"this_property": ["r²SCAN+rVV10 single point, 6 runs: from 8 s to 15 s (both of those: 6 atoms, 108 k-points) on 4 vCPUs (Intel Xeon), summing to 61 s.", "r²SCAN+rVV10 relaxation in a fixed cell, 3 runs (3 atoms, 36 k-points, cell with vacuum): from 20 s (4 steps) to 24 s (3 steps) on 4 vCPUs (Intel Xeon), summing to 67 s.", "r²SCAN+rVV10 single point with band energies, 4 runs (3 atoms, cell with vacuum): from 7 s (36 k-points, bands at 6 k-points) to 17 s (32 k-points, bands at 42 k-points) on 4 vCPUs (Intel Xeon), summing to 49 s.", "HSE06 single point with band energies, 2 runs (bands at 1 k-point): 32 s (3 atoms, 36 k-points) and 80 s (6 atoms, 72 k-points) on 16 vCPUs (Intel Xeon).", "r²SCAN+rVV10+SOC single point with band energies (3 atoms, 32 k-points, bands at 10 k-points, cell with vacuum): 51 s on 4 vCPUs (Intel Xeon).", "r²SCAN+rVV10+SOC single point with band energies (3 atoms, 32 k-points, with a search for the band edges, cell with vacuum): 50 s on 16 vCPUs (Intel Xeon).", "Together these used 58 vCPU-minutes."]}}